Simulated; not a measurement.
{"formula": "ScCoGa4", "space_group": "Cmcm", "property": "orbital make-up of the electronic states", "method": {"name": "r²SCAN, with Löwdin's projections of the states", "program": "our DFT code", "known_error": "In our tests on 61 crystals, our DFT code and VASP agreed within 0.05 eV on a centre and 1 point on a share nine times in ten, but another choice of orbitals often changes a share by 10 to 60% of itself, and typically moves a centre by 0.1 eV, or by 0.3 for an early metal's d and 0.7 for a metal's p."}, "notes": ["Our DFT code projects the states on free atoms' orbitals, made orthogonal by Löwdin's method, and our own script averages over energy, so counts and shares are approximate.", "A shell's centre is the mean energy of the middle 80% of its filled states, over all its element's atoms, and its marks are the means around their 10% and 90% points. Its count includes its share of the bonds, so a formally empty shell has one too.", "Energies are from the Fermi level, and states are counted down to −12 eV, or −17 for Sc 3d, Ga 4s and Ga 4p. A shell may have gaps between its marks, so its centre is a mean and needn't be a level. Weight in a distant band can pull a mark far out, and the centre too.", "Densities of states are of both spins, and are converged to about 5%, except beside narrow peaks and in dips. Those at the Fermi level are averaged over about 0.1 eV, so beside a steep edge they take in its tail.", "The rest of the states lies in shells that aren't named, such as most elements' outer s, or in no orbital, as between the atoms. Most metals' empty p shells aren't projected on, so their neighbours' counts and shares take in part of that weight.", "The d shell of Sc is wide enough to take in part of the neighbours' states, so its weight in the filled states and at the Fermi level can be too high.", "The remaining notes are on the crystal's structure and ground state.", "r²SCAN puts the magnetic metals Cr, Fe and Co too low in energy beside many of their compounds, so one that has been made can seem unstable, most of all where that element is among its competing phases."], "structure": {"cell": {"a": 3.982, "b": 14.829, "c": 6.371}, "sites": [["Sc", "4c", 0, 0.3743, 0.25], ["Co", "4c", 0, 0.7226, 0.25], ["Ga", "4a", 0, 0, 0], ["Ga", "4c", 0, 0.5669, 0.25], ["Ga", "8f", 0, 0.1844, 0.0478]], "relaxed_in": "r²SCAN", "starting_structure": "a calculated one from the Alexandria database"}, "values": {"filled_shells": {"Sc 3d": {"electrons_per_atom": 1.9, "centre_eV": -2.14, "lower_mark_eV": -6.3, "upper_mark_eV": -0.4}, "Co 3d": {"electrons_per_atom": 8.0, "centre_eV": -1.61, "lower_mark_eV": -3.3, "upper_mark_eV": -0.7}, "Ga 4s": {"electrons_per_atom": 1.1, "centre_eV": -6.61, "lower_mark_eV": -10.3, "upper_mark_eV": -2.4}, "Ga 4p": {"electrons_per_atom": 2.2, "centre_eV": -3.86, "lower_mark_eV": -8.7, "upper_mark_eV": -0.9}}, "states_at_the_fermi_level_per_eV_per_atom": 0.33, "mean_states_per_eV_per_atom_in_ranges_from_the_fermi_level": {"−1.5 to 0 eV": 0.79, "−0.3 to 0 eV": 0.36, "0 to 0.3 eV": 0.32, "0 to 1.5 eV": 0.42}, "shares_at_the_fermi_level_percent": {"Ga 4p": 35, "Co 3d": 32, "Sc 3d": 22, "Ga 4s": 7, "the rest": 4}, "states_at_the_fermi_level_per_eV_per_atom_of_its_element": {"Sc 3d": 0.44, "Co 3d": 0.62, "Ga 4s": 0.037, "Ga 4p": 0.17}}, "ground_state": {"method": "r²SCAN", "program": "our DFT code", "energy_above_hull_meV_per_atom": 56, "magnetic_order": "none"}, "notes_on_the_results": {"notes": ["Within 1.5 eV of the Fermi level the density of states, per eV and atom and averaged over about 0.1 eV, is highest (1.55) at −1.20 eV. It stays above half of that from −1.43 to −0.68 eV. Within 1.5 eV of the Fermi level it is lowest (0.25) at +0.75 eV."]}, "run_times": {"this_property": ["Our DFT code, r²SCAN single point with density of states (12 atoms, 486 k-points, 3,179-point k-mesh for the density of states): 46 s on 16 vCPUs (AMD EPYC)."]}}